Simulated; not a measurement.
{"defect": "a vacancy of O", "place": "2.6 Å into the amorphous Al₂SiO₅ from interface 1, the Ga face, (0001), of GaN under Al₂SiO₅", "stack": "Al₂SiO₅ on GaN(0001)", "series": ["the O vacancy in a stack of Al₂SiO₅ on GaN(0001), by its depth at interface 1, the Ga face, (0001), of GaN under Al₂SiO₅"], "model": "The clean cell has 275 atoms and is 11.5 × 11.5 Å in the plane. It repeats 13 Å of GaN and 11 Å of amorphous Al₂SiO₅, with no vacuum. The cell is a periodic stack of 13 Å of GaN(0001), at its own r²SCAN lattice in the plane, and 11 Å of amorphous Al₂SiO₅, of about 2.8 g/cm³. The channel's two faces have 14 Ga–O, 7 N–Al, 5 N–Si, 3 N–H and 1 Ga–H bonds. The film has just enough oxygen to close every shell. The learned potentials NEP89 and PET-MAD melted the film and cooled it over about 110 ps, with restraints that kept the faces' chosen bonds, the layers and a small dipole, and kept it from crystallising. It was chosen from several such quenches for a clean gap and a weak field in the channel, in r²SCAN. r²SCAN made and undid 12 defects in it, to let it settle, and relaxed its atoms and its period. A real interface has many local structures, and this is only one model.", "method": "Plane-wave PAW DFT in our DFT code, with waves that fade out about a cutoff of 510 eV and end at 561, the one k-point (¼, ¼, ¼) and 0.01 eV of Gaussian smearing. The meta-GGA r²SCAN and the screened hybrid HSE06 each relaxed all the atoms, at a fixed lattice. The learned potential PET-MAD, which knows no charge, relaxed 48 starts near this site and proposed 27 forms. Rough neutral single points, and then the relaxed states' orbitals, suggested which charges could be stable with the Fermi level between about -0.8 and 4.8 eV on HSE06's scale below. No charge past ±4 was tried, nor past ±2 in a cell that differs from the clean one only by an O atom or an added H. r²SCAN relaxed the likeliest forms, and some that were built by rule, with the charge +2, +1 or 0. In each charge that it held, it also relaxed any new form among the lowest two that another learned potential found from those forms and 32 or more distortions. That search had two rounds, whose starts and forms are counted together, repeats included. The second had more and other distortions, and handed up to twice as many forms to r²SCAN. HSE06 relaxed the lowest of them and further starts, with the charge +2, +1 or 0. Each charge's lowest state was then solved again, in every functional, with a free spin and a search for lower electronic states. A charge counts only if it stays at the defect. Its periodic images are removed by this study's own solution of Komsa and Pasquarello's model, with a Gaussian charge and a fitted dipole between layers of calculated permittivity, lined up at the far atoms. As a check, HSE06 relaxed each state again in a cell of twice the area, without that search. A layer's band edges are calculated apart, in the same functional on a k-mesh, and lined up by the potential at its inner atoms. They are the bulk material's, and lack a thin layer's confinement, though a monolayer's are those of the lone sheet. A crystal's have r²SCAN's shift from spin–orbit coupling, which nothing else has, and a glass's lie in the tails of its bands. No energy has vibrations or temperature.", "known_errors": "Against 10 measured levels of dangling bonds at Si and SiC under SiO₂, HSE06 was 0.58 eV off on average (28% of the gap). That failed our check, as it did no better between like cases than predicting no change. On Si its +1/0 levels were on average 0.31 eV too low (28%), and its 0/−1 levels 0.13 eV too high (12%). On SiC those of a C adatom over a second-layer C, which may not be the measured centre, were 2.01 eV too high (62%). On the hollow site, which was tried afterwards, its +1/0 level was 0.43 eV too low (13%), and its 0/−1 level 0.92 eV too high (28%). Against 46 measured levels of main-group defects in bulk crystals, placed in the middle of such stacks' channels, HSE06 gave a value for 43, and was 0.13 eV off on average (7% of the gap). That missed our marks, but beat predicting no change between like cases. Against 24 measured levels of transition metals placed likewise, HSE06 was 0.18 eV off on average (13% of the gap). That passed our check. Against 9 measured levels in insulators, which are less surely assigned, HSE06 gave a value for 7, and was 0.54 eV off on average (8% of the insulator's calculated gap), mostly too low. That missed our marks, but beat predicting no change between like cases. Against 36 measured valence offsets at insulators, HSE06 was 0.73 eV off on average (36% of their size), mostly too low. That missed our marks, but beat predicting no change between like cases. HSE06's isotropic hyperfine couplings were a median of 22% from 9 measured ones. That missed our marks, but beat predicting no change between like cases. A 4×4 k-mesh moved r²SCAN's formation energies of seven defects by up to 0.03 eV (about 1%) in a stack on Si that is 12 Å wide, and a Si vacancy's by 0.18 eV (about 5%) in one of 11 Å. The search for forms had one round unless the method says two, and it can miss a lower one, above all in a glass. After one round, a harder search put some charge over 0.1 eV lower in r²SCAN in 18 of 70 random defects, by 0.55 eV on average (19% of those formation energies) and up to 1.3. After two, a third round did so in 8 of 50 others, by 0.47 eV on average (23% of those formation energies) and up to 1.0. A state with fewer than two unpaired electrons had our DFT code's light search for lower electronic states, and its standard one lowered none of 180 such states. In 139 defects, VASP's r²SCAN levels on the same structures differed by 0.02 eV on average (0.8% of the first layer's HSE06 gap).", "notes": ["In r²SCAN charge 0 lies 0.37 eV lower, by its relaxation alone, once the defect has moved to a site nearby, which isn't counted here.", "In HSE06's charge +2 the stack has rebonded well beyond the defect, and an atom over 5 Å away has moved by over 1 Å. Its energy and levels include that rearrangement.", "A cell of twice the area moves HSE06's energy of charge +2 by -0.18 eV and +1 by -0.16 eV, so the values aren't converged to better than that.", "No vacancy was annealed. An ionic glass can close up around an ionised one, so charge +2 may reach lower forms, which would raise its levels. In two bulk cells of amorphous IGZO, anneals gained 0.5 to 0.9 eV, though much of that may have been the glass's own ageing.", "The defect may have further levels in its own layer's wider gap, since a charge whose orbital lies in the bands of GaN can't be kept on it here."], "conventions": "Edges, levels and orbitals count from each functional's own valence edge of GaN, where that layer comes nearest to the defect. A formation energy has the Fermi level there, and exchanges atoms with O₂ molecules. Atoms keep their numbers in the clean stack. The near atoms' places count from the defect's centre, with z across the layers. Each is at its periodic image nearest that, so a bond may cross the cell's edge. An IAO charge is an atom's charge in our DFT code's intrinsic atomic orbitals. A distortion includes any shift of whole layers against each other, which so small a cell can exaggerate.", "the_site_in_the_clean_stack_in_HSE06": {"atoms": [{"atom": "O228", "bonds_angstrom": ["Si 1.610", "Si 1.647"], "bond_angles_degrees": [139.6], "iao_charge": -0.89}], "distances_between_its_neighbours_angstrom": [3.06]}, "band_edges_eV": {"HSE06": {"GaN": {"valence": 0.0, "conduction": 3.21}, "amorphous Al₂SiO₅": {"valence": -0.82, "conduction": 4.89}}, "HISS": {"GaN": {"valence": 0.0, "conduction": 4.06}, "amorphous Al₂SiO₅": {"valence": -1.06, "conduction": 5.7}}, "TASK": {"GaN": {"valence": 0.0, "conduction": 3.11}, "amorphous Al₂SiO₅": {"valence": -0.66, "conduction": 5.86}}, "r²SCAN": {"GaN": {"valence": 0.0, "conduction": 2.36}, "amorphous Al₂SiO₅": {"valence": -0.54, "conduction": 4.07}}, "G₀W₀ from HSE06, in the bulk crystal, on HSE06's scale, with no like correction to the defect's levels": {"known_error": "G₀W₀'s edges aren't shown to be better than the hybrids'. It has no vertex terms or vibrations, its gap of Si is 1.41 eV, or 26% over the 1.12 measured at room temperature, and a start from r²SCAN made seven crystals' gaps 6 to 15% narrower.", "GaN": {"valence": -0.8, "conduction": 3.11}}}, "lowest held charges as the Fermi level rises through the gap of GaN": {"HSE06": ["+2", "0"], "HISS": ["+2", "0"], "TASK": ["+2", "0"], "r²SCAN": ["+2", "0"]}, "charge_transition_levels": [{"charges": "+2/+1", "eV": {"HSE06": 2.61, "HISS": 2.9, "TASK": 2.21, "r²SCAN": 1.96}, "against GaN": {"in the gap": ["HSE06", "HISS", "TASK", "r²SCAN"]}, "in_HSE06": {"both_charges_can_be_the_lowest": false, "mass_weighted_distortion_angstrom_root_u": 11.0, "note": "The two charges differ in their bonds, so the distortion and any relaxation energy include that rebonding, which may have a barrier.", "from the edges of GaN, eV": {"over_valence": 2.61, "under_conduction": 0.6}, "from the edges of amorphous Al₂SiO₅, eV": {"over_valence": 3.44, "under_conduction": 2.28}, "at the fixed atoms of charge +1": {"vertical_level_eV": 0.62, "relaxation_energy_eV": 1.99}, "eV in a cell of twice the area": 2.63}}, {"charges": "+2/0", "eV": {"HSE06": 2.38, "HISS": 2.82, "TASK": 1.86, "r²SCAN": 1.79}, "against GaN": {"in the gap": ["HSE06", "HISS", "TASK", "r²SCAN"]}, "in_HSE06": {"both_charges_can_be_the_lowest": true, "mass_weighted_distortion_angstrom_root_u": 18.0, "note": "The two charges differ in their bonds, so the distortion and any relaxation energy include that rebonding, which may have a barrier.", "from the edges of GaN, eV": {"over_valence": 2.38, "under_conduction": 0.83}, "from the edges of amorphous Al₂SiO₅, eV": {"over_valence": 3.21, "under_conduction": 2.51}, "eV in a cell of twice the area": 2.46}}, {"charges": "+1/0", "eV": {"HSE06": 2.15, "HISS": 2.74, "TASK": 1.51, "r²SCAN": 1.61}, "against GaN": {"in the gap": ["HSE06", "HISS", "TASK", "r²SCAN"]}, "in_HSE06": {"both_charges_can_be_the_lowest": false, "mass_weighted_distortion_angstrom_root_u": 12.7, "note": "The two charges differ in their bonds, so the distortion and any relaxation energy include that rebonding, which may have a barrier.", "from the edges of GaN, eV": {"over_valence": 2.15, "under_conduction": 1.06}, "from the edges of amorphous Al₂SiO₅, eV": {"over_valence": 2.98, "under_conduction": 2.74}, "eV in a cell of twice the area": 2.29}}], "U = E(q+1) + E(q−1) − 2E(q), in eV, by q": {"+1": {"HSE06": -0.46, "HISS": -0.15, "TASK": -0.7, "r²SCAN": -0.35}}, "charge_states": [{"charge": "+2", "formation_energy_eV": {"HSE06": 0.72, "HISS": 0.36, "r²SCAN": 2.07}, "in_HSE06": {"net_spin_moment_mu_B": 0, "atoms": [{"atom": "Si238", "bonds_angstrom": {"O154": 1.569, "O198": 1.608, "O203": 1.646, "O183": 1.758}, "bond_angles_degrees": [95.6, 101.3, 101.9, 113.1, 113.3, 126.7], "iao_charge": 1.78, "iao_charge_in_the_clean_stack": 1.78}, {"atom": "Si258", "bonds_angstrom": {"O217": 1.585, "O158": 1.586, "O240": 1.616, "O162": 1.775}, "bond_angles_degrees": [102.8, 103.2, 110.4, 111.6, 112.8, 116.4], "iao_charge": 1.76, "iao_charge_in_the_clean_stack": 1.77}, {"atom": "Ga147", "bonds_angstrom": {"N129": 1.897, "N126": 1.919, "N132": 1.928}, "bond_angles_degrees": [109.6, 110.5, 115.0], "iao_charge": 0.95, "iao_charge_in_the_clean_stack": 0.95}, {"atom": "O162", "bonds_angstrom": {"Si272": 1.675, "Si258": 1.775}, "bond_angles_degrees": [107.8], "iao_charge": -0.83, "iao_charge_in_the_clean_stack": -0.87}, {"atom": "O154", "bonds_angstrom": {"Si238": 1.569, "Ga139": 1.898}, "bond_angles_degrees": [157.7], "iao_charge": -0.84, "iao_charge_in_the_clean_stack": -0.85}, {"atom": "Al235", "bonds_angstrom": {"O157": 1.707, "O203": 1.783, "O153": 1.8, "O185": 1.812}, "bond_angles_degrees": [99.4, 106.1, 106.9, 108.9, 109.6, 124.4], "iao_charge": 1.36, "iao_charge_in_the_clean_stack": 1.32}, {"atom": "O171", "bonds_angstrom": {"Si179": 1.647, "Al253": 1.708}, "bond_angles_degrees": [149.1], "iao_charge": -0.91, "iao_charge_in_the_clean_stack": -0.88}, {"atom": "Al174", "bonds_angstrom": {"O270": 1.712, "O211": 1.875, "O266": 1.932, "O250": 1.968, "O251": 2.137}, "iao_charge": 1.34, "iao_charge_in_the_clean_stack": 1.35}], "distances_across_the_defect_angstrom": {"Si238–Si258": 3.98}, "new_bonds_angstrom": {"O162–Si258": 1.77, "Al174–O251": 2.14, "O183–Si238": 1.76, "O198–Al246": 2.19, "Al232–O252": 1.99, "O266–Al271": 1.92}, "broken_bonds_angstrom": {"Ga147–O162": 2.31, "O154–Al235": 3.21, "O171–Al174": 2.65, "O183–Al234": 2.94, "Al184–O251": 2.7, "Al223–O233": 2.64, "O240–Al271": 3.45}, "largest_move_of_a_host_atom_angstrom": {"within 5 Å": 1.37, "beyond": 1.02}, "included_correction_for_periodic_images_eV": 0.37, "near_atoms_angstrom": {"O183": [-0.76, -0.23, 1.25], "Si238": [-1.01, -1.46, 0.02], "O154": [-0.94, -1.26, -1.53], "O158": [1.44, 0.09, -1.67], "O240": [2.25, -0.4, 0.88], "Si258": [2.45, 0.43, -0.49], "O203": [-0.04, -2.67, 0.57], "Al232": [-0.76, 1.75, 2.09], "O217": [2.27, 1.93, -0.02], "O182": [-0.95, 2.77, 0.75], "Si173": [-0.69, -0.84, 2.84], "Al234": [1.88, 0.27, 2.43], "O151": [-2.23, 1.65, -1.48], "O198": [-2.39, -2.14, 0.51], "Al195": [-1.14, 3.01, -0.9], "Ga143": [1.36, 0.45, -3.44], "Al235": [0.97, -3.64, -0.54], "Ga139": [-0.85, -1.75, -3.37], "O157": [2.22, -3.01, -1.51], "O162": [4.03, 0.12, -1.22], "O270": [-3.61, 2.02, 1.15], "O250": [-1.9, 2.7, 3.33], "O153": [-0.16, -4.59, -1.58], "N129": [2.7, -0.85, -4.04], "Si272": [5.12, -0.19, 0.02], "O185": [1.66, -4.82, 0.65], "Al253": [-2.22, 1.45, 4.7], "Al174": [-3.73, 2.89, 2.62], "O171": [-3.64, 0.7, 4.12], "Ga147": [4.42, -0.27, -3.47], "Si179": [-4.42, -0.66, 3.63], "O211": [-3.08, 4.61, 2.25], "N126": [4.92, 1.49, -4.05], "O266": [-5.59, 2.65, 3.07], "O251": [-3.98, 3.75, 4.56], "N132": [-5.73, -1.57, -4.01]}}, "change of HSE06's formation energy in a cell of twice the area, eV": -0.18, "higher_forms_without_the_electronic_search": {"HSE06": [{"eV_higher": 0.18, "net_spin_moment_mu_B": 0, "new_bonds_angstrom": {"O162–Si258": 1.76, "O266–Al271": 2.0}, "broken_bonds_angstrom": {"Ga147–O162": 2.44, "O154–Al235": 2.78, "Al184–O251": 2.6, "Al223–O233": 2.73, "O240–Al271": 3.46}}], "r²SCAN": [{"eV_higher": 0.18, "net_spin_moment_mu_B": 0, "new_bonds_angstrom": {"O162–Si258": 1.77, "O266–Al271": 1.99}, "broken_bonds_angstrom": {"Ga147–O162": 2.37, "O154–Al235": 2.76, "O183–Al234": 2.34, "Al184–O251": 2.62, "Al223–O233": 2.69, "O240–Al271": 3.48}}, {"eV_higher": 0.41, "net_spin_moment_mu_B": 0, "new_bonds_angstrom": {"Al174–O251": 2.07, "O183–Si238": 1.77, "O214–Si258": 1.84, "O217–Al222": 2.03, "Al232–O252": 2.13, "O266–Al271": 1.98}, "broken_bonds_angstrom": {"O183–Al234": 2.92, "Al184–O251": 2.72, "O240–Al271": 3.15}}, {"eV_higher": 1.08, "net_spin_moment_mu_B": 0, "new_bonds_angstrom": {"O214–Si258": 1.78}, "broken_bonds_angstrom": {"O154–Al235": 2.71}}, {"eV_higher": 1.21, "net_spin_moment_mu_B": 0, "new_bonds_angstrom": {"O164–Si238": 1.79, "O214–Si258": 1.79}, "broken_bonds_angstrom": {"Ga149–O164": 2.41}}]}}, {"charge": "+1", "formation_energy_eV": {"HSE06": 3.34, "HISS": 3.25, "r²SCAN": 4.03}, "in_HSE06": {"net_spin_moment_mu_B": 1, "atoms": [{"atom": "Si238", "bonds_angstrom": {"O198": 1.582, "O154": 1.637, "O203": 1.698}, "bond_angles_degrees": [91.7, 107.1, 114.5], "iao_charge": 1.38, "iao_charge_in_the_clean_stack": 1.78}, {"atom": "Si258", "bonds_angstrom": {"O217": 1.587, "O158": 1.597, "O240": 1.614, "O162": 1.773}, "bond_angles_degrees": [101.8, 103.6, 110.8, 111.1, 113.1, 116.7], "iao_charge": 1.75, "iao_charge_in_the_clean_stack": 1.77}, {"atom": "Ga147", "bonds_angstrom": {"N129": 1.895, "N126": 1.916, "N132": 1.93}, "bond_angles_degrees": [110.1, 110.4, 116.0], "iao_charge": 0.95, "iao_charge_in_the_clean_stack": 0.95}, {"atom": "O162", "bonds_angstrom": {"Si272": 1.667, "Si258": 1.773}, "bond_angles_degrees": [108.4], "iao_charge": -0.84, "iao_charge_in_the_clean_stack": -0.87}, {"atom": "Al184", "bonds_angstrom": {"O191": 1.737, "O207": 1.805, "N10": 1.861, "O188": 1.868}, "bond_angles_degrees": [99.8, 102.2, 103.2, 110.4, 113.2, 128.1], "iao_charge": 1.28, "iao_charge_in_the_clean_stack": 1.26}, {"atom": "O251", "bonds_angstrom": {"Si169": 1.678, "Al230": 1.785}, "bond_angles_degrees": [128.1], "iao_charge": -0.9, "iao_charge_in_the_clean_stack": -0.9}, {"atom": "Al223", "bonds_angstrom": {"O236": 1.72, "O202": 1.759, "O254": 1.775, "O186": 1.814}, "bond_angles_degrees": [87.1, 94.6, 112.1, 115.1, 120.5, 129.2], "iao_charge": 1.42, "iao_charge_in_the_clean_stack": 1.37}, {"atom": "O233", "bonds_angstrom": {"Si205": 1.605, "Al230": 1.741}, "bond_angles_degrees": [152.4], "iao_charge": -0.9, "iao_charge_in_the_clean_stack": -0.86}], "distances_across_the_defect_angstrom": {"Si238–Si258": 3.74}, "new_bonds_angstrom": {"O162–Si258": 1.77, "O266–Al271": 2.03}, "broken_bonds_angstrom": {"Ga147–O162": 2.39, "Al184–O251": 2.56, "Al223–O233": 2.71, "O240–Al271": 3.38}, "largest_move_of_a_host_atom_angstrom": {"within 5 Å": 1.02, "beyond": 0.89}, "hirshfeld_spins": {"Si238": 0.61}, "hyperfine_couplings_MHz": [{"atom": "Si238", "isotope": "Si-29", "isotropic": -1277.4, "principal_values": [-1398.4, -1217.6, -1216.2]}, {"atom": "O198", "isotope": "O-17", "isotropic": -83.9, "principal_values": [-105.6, -73.9, -72.1]}, {"atom": "O154", "isotope": "O-17", "isotropic": -57.7, "principal_values": [-81.5, -46.5, -45.2]}, {"atom": "O203", "isotope": "O-17", "isotropic": -60.8, "principal_values": [-76.5, -53.2, -52.8]}], "localised_orbitals": [{"eV": 1.47, "spin": "up", "filling": 1.0, "share_on_the_near_atoms": 0.94, "largest_shares": {"Si238": 0.55, "O154": 0.09, "O198": 0.09}}, {"eV": 4.57, "spin": "down", "filling": 0.0, "share_on_the_near_atoms": 0.42, "largest_shares": {"Si238": 0.21, "Ga147": 0.1, "O154": 0.04, "N132": 0.03}}], "included_correction_for_periodic_images_eV": 0.06, "near_atoms_angstrom": {"Si238": [-0.93, -1.41, -0.28], "O158": [1.27, 0.15, -1.65], "O183": [-0.52, 0.24, 2.07], "O240": [2.07, -0.32, 0.92], "Si258": [2.28, 0.49, -0.46], "O154": [-0.54, -2.12, -1.7], "O203": [-0.29, -2.71, 0.61], "O198": [-2.48, -1.36, 0.02], "Al232": [-0.63, 1.97, 2.02], "O217": [2.16, 2.01, -0.02], "Al234": [1.56, 0.3, 2.48], "O151": [-2.23, 1.62, -1.54], "O182": [-0.96, 2.93, 0.7], "Al195": [-1.17, 3.01, -0.97], "Si173": [-0.77, -0.77, 3.34], "Al235": [0.76, -3.53, -0.67], "Ga143": [1.33, 0.41, -3.43], "O162": [3.85, 0.17, -1.22], "O202": [3.02, 0.53, 3.55], "N129": [2.67, -0.89, -4.03], "Si272": [4.96, -0.16, -0.02], "Ga147": [4.39, -0.3, -3.5], "Al223": [3.97, -0.39, 4.71], "O236": [3.5, -2.04, 4.77], "N126": [4.89, 1.46, -4.06], "O254": [5.38, -0.04, 3.69], "O251": [-3.97, 3.76, 4.68], "N132": [-5.76, -1.59, -4.03], "O188": [-2.49, 2.18, 6.44], "O186": [4.07, -0.2, 6.51], "Si169": [-3.36, 5.27, 5.08], "Al230": [-5.59, 3.09, 5.05], "O233": [5.55, 1.55, 5.77], "Al184": [-3.68, 3.4, 7.2], "O207": [-2.97, 4.99, 6.7], "Si205": [5.48, 0.55, 7.02], "O191": [-5.37, 3.6, 6.87], "N10": [-3.75, 3.18, 9.05]}}, "change of HSE06's formation energy in a cell of twice the area, eV": -0.16, "higher_forms_without_the_electronic_search": {"r²SCAN": [{"eV_higher": 0.37, "net_spin_moment_mu_B": 1, "new_bonds_angstrom": {"O214–Si258": 1.79}}]}}, {"charge": "0", "formation_energy_eV": {"HSE06": 5.49, "HISS": 6.0, "r²SCAN": 5.65}, "in_HSE06": {"net_spin_moment_mu_B": 0, "atoms": [{"atom": "Si238", "bonds_angstrom": {"O198": 1.6, "O154": 1.641, "O203": 1.71, "Si258": 2.531}, "bond_angles_degrees": [92.0, 102.5, 104.4, 107.4, 109.8, 133.2], "iao_charge": 1.32, "iao_charge_in_the_clean_stack": 1.78}, {"atom": "Si258", "bonds_angstrom": {"O158": 1.6, "O217": 1.622, "O240": 1.712, "Si238": 2.531}, "bond_angles_degrees": [93.3, 94.1, 105.5, 106.9, 128.5, 133.5], "iao_charge": 1.38, "iao_charge_in_the_clean_stack": 1.77}], "distances_across_the_defect_angstrom": {"Si238–Si258": 2.53}, "new_bonds_angstrom": {"Si238–Si258": 2.53}, "largest_move_of_a_host_atom_angstrom": {"within 5 Å": 0.31, "beyond": 0.1}, "localised_orbitals": [{"eV": -0.06, "spin": "both", "filling": 1.0, "share_on_the_near_atoms": 0.81, "largest_shares": {"Si238": 0.22, "O158": 0.19, "Si258": 0.17, "O154": 0.05}}], "included_correction_for_periodic_images_eV": 0.0, "near_atoms_angstrom": {"Si258": [1.33, 0.38, -0.06], "Si238": [-0.6, -1.24, -0.21], "O183": [-0.53, 0.35, 2.28], "O158": [1.78, 0.14, -1.58], "O198": [-2.17, -1.1, 0.06], "O217": [1.43, 1.99, 0.17], "O240": [2.19, 0.0, 1.38], "O154": [-0.35, -1.96, -1.66], "O203": [-0.15, -2.66, 0.64], "Al232": [-0.68, 2.1, 2.1], "O151": [-2.16, 1.64, -1.54], "Al234": [1.35, 0.43, 2.92], "O182": [-1.05, 3.03, 0.75], "Al195": [-1.18, 3.06, -0.93], "Si173": [-0.92, -0.76, 3.43], "Ga143": [1.46, 0.37, -3.36], "Al235": [0.83, -3.55, -0.65]}}, "change of HSE06's formation energy in a cell of twice the area, eV": -0.03, "higher_forms_without_the_electronic_search": {"r²SCAN": [{"eV_higher": 0.96, "net_spin_moment_mu_B": 0, "new_bonds_angstrom": {"O162–Si258": 1.84, "O198–Al246": 1.96, "O266–Al271": 2.06}, "broken_bonds_angstrom": {"Al184–O251": 2.54, "Al223–O233": 2.63, "O240–Al271": 3.29}}]}}], "agreement_of_the_functionals": {"formation_energies_of_one_sign": "3 of 3"}, "run_times": ["r²SCAN relaxation in our DFT code, 27 runs (274 to 275 atoms): 123 to 2,256 s each on 16 vCPUs (AMD EPYC, AMD EPYC 9755, Intel Xeon, Intel Xeon 6975P-C).", "search of the defect's forms with the learned potential PET-MAD, 2 runs (274 atoms): 219 to 305 s each on 16 vCPUs (AMD EPYC, Intel Xeon).", "r²SCAN single point with a search for lower states in our DFT code, 4 runs (274 to 275 atoms): 134 to 285 s each on 16 vCPUs (AMD EPYC, Intel Xeon).", "r²SCAN rough single points on the proposed forms in our DFT code, 8 runs (274 atoms): 82 to 478 s each on 16 vCPUs (AMD EPYC 9755, Intel Xeon).", "relaxations with a learned potential, and not DFT, 6 runs (274 atoms): 9 to 25 s each on one shared H100.", "HSE06 relaxation in our DFT code, 4 runs (274 to 275 atoms): 426 to 675 s each on 16 vCPUs (AMD EPYC, Intel Xeon).", "HSE06 single point with a search for lower states in our DFT code (275 atoms): 43 s on one H200.", "HSE06 relaxation in our DFT code (274 atoms): 444 s on 32 vCPUs (AMD EPYC).", "HSE06 single point with a search for lower states in our DFT code, 5 runs (274 atoms): 722 to 1,597 s each on 32 vCPUs (AMD EPYC, Intel Xeon).", "HISS single point with a search for lower states in our DFT code, 3 runs (274 atoms): 706 to 1,003 s each on 32 vCPUs (AMD EPYC).", "HISS single point with a search for lower states in our DFT code (275 atoms): 75 s on one H100.", "TASK single point with a search for lower states in our DFT code, 4 runs (274 to 275 atoms): 131 to 258 s each on 16 vCPUs (AMD EPYC, Intel Xeon).", "HSE06 relaxation in our DFT code (550 atoms): 34 s on one H200.", "HSE06 relaxation in our DFT code, 3 runs (549 atoms): 47 to 109 s each on one H100."]}